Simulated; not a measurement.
{"formula": "Na4U3OsN8", "space_group": "R-3m", "property": "relaxed structure and formation energy", "method": {"name": "r²SCAN", "program": "dft", "known_error": "On compounds of Pa to Cm in our tests, with or without rVV10, it missed over 50 measured formation enthalpies by 0.07 to 0.08 eV per atom and 147 volumes by 2.2% on average. Its competing phases and elements may have used any of our builds. Put on one zero, their energies agreed within 0.13 meV per atom in nine of ten, but about one magnetic run in fifty ended in another state."}, "notes": ["A learned potential took the relaxation's first steps, and DFT finished it. No distortion of lower symmetry was looked for, except any that an order of spins or orbitals brings, so the crystal may be unstable against one.", "The values with spin–orbit coupling rest on a further run, with no atom moved. All the others leave it out. With Pa to Cm we haven't tested the coupling's effect on the formation energy against measurement, and it can differ much between functionals and between programs.", "The hull is built from a list of measured and predicted phases of these elements, in the same method. Most of those were relaxed by a learned potential and then loosely by DFT, which in a few left the potential's cell as it was.", "In our tests the cohesive energies of 22 transition metals missed by 0.4 eV per atom on average, and a compound carries its elements' errors in proportion.", "In our tests the cohesive energies of Th to Cm missed by up to 1 eV per atom.", "A label such as Na1 counts that element's sites, in the structure's order.", "The formation energy is relative to bcc Na, α-U, hcp Os and N₂ molecules.", "Our list of phases has no other structure of this formula, so none was compared.", "In our tests against measurement, r²SCAN bound U₂N₃ too strongly, by 0.12 to 0.15 eV per atom, though it had UN's formation energy right.", "Uranium has no stable isotope, so this crystal is radioactive.", "Its two gaps alone don't show whether spin–orbit coupling has inverted the bands."], "caution": "Some of these results are doubtful; see the notes after them.", "structure": {"cell": {"a": 6.704, "c": 16.873}, "sites": [["Na", "3a", 0, 0, 0], ["Na", "9e", 0.5, 0, 0], ["U", "9d", 0.5, 0, 0.5], ["Os", "3b", 0, 0, 0.5], ["N", "6c", 0, 0, 0.2305], ["N", "18h", 0.1626, 0.8374, 0.1034]], "relaxed_in": "r²SCAN", "before_relaxation": {"source": "a calculated one from the Alexandria database", "space_group": "R-3m", "cell": {"a": 6.731, "c": 17.082}, "sites": [["Na", "3a", 0, 0, 0], ["Na", "9e", 0.5, 0, 0], ["U", "9d", 0.5, 0, 0.5], ["Os", "3b", 0, 0, 0.5], ["N", "6c", 0, 0, 0.2297], ["N", "18h", 0.163, 0.837, 0.1038]]}}, "values": {"formation_energy_eV_per_atom": -0.887, "energy_above_hull_meV_per_atom": 120, "cohesive_energy_eV_per_atom": 5.08, "band_gap_eV": 0.0, "states_at_fermi_level_per_eV_per_atom": 0.03, "unenhanced_sommerfeld_coefficient_mJ_per_K2_per_mol_of_atoms": 0.08, "density_g_per_cm3": 8.41, "volume_Å3_per_atom": 13.68, "magnetic_order": "none", "formation_energy_with_spin_orbit_eV_per_atom": -0.932, "band_gap_with_spin_orbit_eV": 0.07, "dimensions_of_bonding": 3, "is_polar": false, "nearest_neighbours_Å": {"U–N": 2.19, "Os–N": 2.25, "Na–N": 2.57}, "neighbours": {"Na1": "6 N at 2.57 Å [NaN₆ octahedron, angles 79 to 101°]", "Na2": "6 N (2 at 2.60 and 4 at 2.62 Å) [NaN₆ octahedron, angles 80 to 100°]", "U": "6 N (4 at 2.19 and 2 at 2.22 Å), 4 U at 3.35 Å and 2 Os at 3.35 Å [UN₆ octahedron, angles 81 to 99°]", "Os": "6 N at 2.25 Å and 6 U at 3.35 Å [OsN₆ octahedron, angles 81 to 99°]", "N1": "3 U at 2.22 Å and 3 Na at 2.60 Å", "N2": "2 U at 2.19 Å, 1 Os at 2.25 Å and 3 Na (1 at 2.57 and 2 at 2.62 Å)"}, "shortest_distances_of_other_pairs_Å": {"Na–Na": 3.35, "Na–U": 3.41, "Na–Os": 3.41}, "lowest_mixture_of_other_formulas": [{"formula": "NaUN2", "space_group": "R-3m", "share_of_atoms": 0.5, "formation_energy_eV_per_atom": -1.274, "structure_is_from": "Alexandria"}, {"formula": "Na3OsN3", "space_group": "Cmcm", "share_of_atoms": 0.292, "formation_energy_eV_per_atom": -0.265, "structure_is_by_analogy": true}, {"formula": "UN2", "space_group": "Fm-3m", "share_of_atoms": 0.188, "formation_energy_eV_per_atom": -1.558, "structure_is_from": "the Materials Project"}, {"formula": "Os", "share_of_atoms": 0.021}], "energy_above_that_mixture_meV_per_atom": 120}, "notes_on_the_results": {"notes": ["The states at the Fermi level are averaged over about 0.1 eV. Its bands overlap so little that this average may be what gives it most of them, so they and the Sommerfeld coefficient are only rough.", "Through its 6 N, Na1 shares edges with 6 Na and 6 U, and corners with 6 Os. Through its 6 N, Na2 shares edges with 6 Na, 4 U and 2 Os, and corners with 6 U. Through its 6 N, U shares edges with 6 Na, 4 U and 2 Os, and corners with 6 Na. Through its 6 N, Os shares edges with 6 Na and 6 U, and corners with 6 Na.", "No lower state came from starting with parallel or opposed spins.", "Any gap is under 0.05 eV, as the valence and conduction bands touch or nearly do. They are at most 0.01 eV apart. DFT can miss strong correlation in the 5f bands of uranium, so the real states at the Fermi level may be quite different.", "Its bands, in r²SCAN, touch or overlap only slightly, and that functional can close a real gap."]}, "run_times": {"relaxation_and_ground_state": ["The learned potential PET-OMat, first guess at the structure, which DFT may not use (16 atoms): 9 s on 4 vCPUs (AMD EPYC).", "r²SCAN single point, 3 runs (16 atoms): from 6 s (196 k-points, light settings) to 10 s (50 k-points, spin-polarised) on 4 vCPUs (AMD EPYC), summing to 22 s.", "r²SCAN single point, 7 runs: from 4 s (16 atoms, 196 k-points, spin-polarised, light settings) to 20 s (32 atoms, 108 k-points, spin-polarised, light settings) on 16 vCPUs (AMD EPYC), summing to 81 s.", "r²SCAN relaxation (16 atoms, 6×6×6 k-mesh, 6 steps): 20 s on 16 vCPUs (AMD EPYC).", "r²SCAN single point with band energies, 3 runs (16 atoms, 6×6×6 k-mesh): from 5 s (bands at 36 k-points) to 10 s (bands at 360 k-points) on 16 vCPUs (AMD EPYC), summing to 25 s.", "r²SCAN single point with band energies (16 atoms, 6×6×6 k-mesh, bands at 11 k-points): 9 s on 4 vCPUs (AMD EPYC).", "r²SCAN single point with density of states (16 atoms, 108 k-points, 864-point k-mesh for the density of states): 9 s on 16 vCPUs (AMD EPYC).", "r²SCAN+SOC single point with density of states (16 atoms, 108 k-points, 864-point k-mesh for the density of states): 84 s on 16 vCPUs (AMD EPYC).", "r²SCAN+SOC single point with band energies, 2 runs (16 atoms, 108 k-points): 7 s (bands at 11 k-points) and 9 s (with a search for the band edges over many further k-points) on 16 vCPUs (AMD EPYC).", "Together these used 65 vCPU-minutes."]}}